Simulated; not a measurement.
{"title": "Selective deposition: the packing of a layer of benzaldehyde on amorphous SiO₂ with 4.1 OH per nm²", "series": [{"series": "Selective deposition: a layer of benzaldehyde on each surface", "what_changes": "the surface"}, {"series": "Selective deposition: a layer of each inhibitor on amorphous SiO₂ with 4.1 OH per nm²", "what_changes": "the inhibitor"}], "layer": "a layer of C₇H₇O from benzaldehyde, held by C–O bonds, in place of some of the face's H", "equation": "benzaldehyde + H* → C₇H₇O*", "notation": "A star marks what is bound to the surface.", "method": {"slab": "The slab was cut from a glass that the learned potential PET-MAD-S 1.6 quenched from the melt, and that r²SCAN+rVV10 relaxed to zero stress. Its lower part is held, and the cut bonds there are capped with H or OH. That potential chose which silanols to condense, and annealed the top, and r²SCAN+rVV10 then chose among several forms. For this record DFT relaxed all but the 34 held atoms of the slab's 101 (Si₂₉H₁₂O₆₀), in a periodic cell of 12.05 by 12.04 Å at 91° (1.45 nm²) that is 30 Å high.", "dft": "Plane-wave PAW DFT, with a cutoff of 540 eV (around which the plane waves fade out), the Γ point alone, Gaussian smearing of 0.01 eV and a dipole correction. Each gas is one molecule in a box, at the same cutoff. Structures were converged on r²SCAN+rVV10's own forces, nearly always to 0.04 eV/Å, and to 0.1 unless a doubt says otherwise, by our optimiser, in which a learned potential only chooses the next point. Each energy is then a single point with a search for lower electronic states, magnetic ones included. The values in HSE06-D3(BJ), optB88-vdW, rev-vdW-DF2 and ωB97M-V are such single points on r²SCAN+rVV10's structures, and not those methods' own minima or saddles.", "form": "Its form is the product of a first reaction on the clean face: addition of the face's O–H across its C=O bond. Our rule on r²SCAN+rVV10's rates picked it as the likeliest to last, of the forms that were calculated.", "search": "Molecules were added one at a time, from 477 starts in all, which the potential PET-MAD (PET-MAD-S 1.6, learned from r²SCAN without spin), with D3(BJ) added, relaxed and ranked. In that search each took the lowest site that was left, and the earlier ones kept theirs, though DFT may have preferred other sites at each coverage. The best were also annealed from 450 K with a second learned potential. At each listed coverage DFT took a few steps from the best few of each search, and relaxed the lowest. A lower packing may exist.", "warnings": "The optimiser's points go through the program's interface for dynamics, which can warn of a trajectory's energy whenever the search jumps to an unrelated structure. A real change of electronic state at a given structure shows against its single point, and is then listed as a doubt."}, "known_errors": ["This method's transition states missed our check against measurements: r²SCAN+rVV10 put 18 of 19, mostly of small molecules on silicon and metals, lower against the gas than experiments do, and was off by 0.38 eV on average (76% of their mean size, or 3.7 decades in a rate at 250 °C), and rev-vdW-DF2 by 0.30 eV (59%). A second check judged r²SCAN+rVV10's mean errors by pass marks that we fixed beforehand. Its measurements are mostly of small molecules, and its desorptions mostly of weakly bound ones, near 200 K. The 55 free-energy barriers to desorption from metals were 22% off, mostly too high, which passes, but is no better than guessing one value for all (rev-vdW-DF2 was 30% off, mostly too low, and misses). Without Au and Ag r²SCAN+rVV10's error is 32%, which would miss. The 31 on bare oxides and graphite were 18% off, which passes (rev-vdW-DF2 was 29% off, and misses). The 20 prefactors of desorption were 1.5 decades off, mostly too high, which only just passes, but is no better than guessing one value for all. The 16 free-energy barriers to a first reaction on metals were 26% off, mostly too low, which misses (rev-vdW-DF2 was 26% off, mostly too low, and misses). The 14 free-energy barriers to a layer's decomposition on metals were 51% off, mostly too high, which misses, and is no better than guessing one value for all (rev-vdW-DF2 was 50% off, and misses). The worst was four times too high, in a perfect layer that left its fragments no free site, and 3 more layers gave no value. The 10 chances that a precursor reacts at a collision were 4.2 decades off, too high in 8, which misses, and is no better than guessing one value for all (rev-vdW-DF2 was 4.0 decades off, too high in 8, and misses). About half of those references are our estimates from the dose that saturates a face, whereas the calculation is for its best site. The 12 chances that H₂ or CH₄ reacts at a collision with a metal were 1.6 decades off, too high in 12, which passes (rev-vdW-DF2 was 1.0 decades off, too high in 10, and passes). The 43 full layers' densities were 27% off, which misses. On metals the outcome was right for 42 of 43 molecules that react on heating, and 18 of 27 that leave whole, which misses. Another 5 of its slowest cases hadn't ended. No rate was checked for a precursor of Mo, Ru or Hf, on a native oxide, or for any precursor on a layer.", "Of 30 random early layers that were searched again, twice as hard and from another seed, 28 (nine on conductors) were compared in r²SCAN+rVV10, as the other two had since been given another form. The full layer's count changed in 10 (36%), by one molecule in seven and by two in three, so its density is rough. At the same coverage the mean energy of adding moved by 0.05 eV on average (4% of its mean size), either way. The first molecule's moved by over 0.1 eV in five, and by 0.69 eV (32%) at most.", "This is one patch of 1.5 nm² of one glass, whose sites differ from each other and from other patches'. It has strained small rings, and hollows about 5 Å deep.", "Every molecule takes one form, that of the first on the clean face, and counts only if it lies about as close to the face as that. Later reactions, such as further bonds to the face or cross-links, are left out, as are the barriers to adding each molecule. The cell holds a whole number of molecules, so the density comes in steps of 0.69 per nm². A real layer has disorder and gaps that so small a cell can't show.", "Energies are electronic ones, extrapolated to no smearing, with no zero-point, thermal or entropy terms and no spin–orbit coupling. They hold for this slab and coverage, and the slab's size wasn't varied for this case.", "These are calculated steps on ideal slabs, and no forecast of whether or where a film grows, even where the methods agree. A rule that we built on such steps called 22 of 50 published cases of selective deposition rightly (44%), where always saying “no selectivity” gets 25.", "The SiO₂ slab isn't in its lowest form. The values here count from the slab as it was prepared, unless they say otherwise."], "coverages": {"about": "An energy of adding is the equation's, for each molecule that was added since the row before, and is negative where that is favourable. Heights are those of each molecule's top atom above the clean face's four highest heavy atoms. The hidden share and the widest opening (a circle's diameter) are of the molecules' van der Waals spheres, seen from straight above. The spacing is the mean distance to the nearest molecule's foot. Charges are Bader's, for each molecule's largest fragment. All but the energies are r²SCAN+rVV10's.", "in_order": [{"molecules": 0, "per_nm2": 0.0, "protons_on_the_face": {"O–H": 6}, "dipole_e_Å": -0.49, "levels_from_the_vacuum_eV": {"highest_filled": -8.16, "lowest_empty": -1.93}}, {"molecules": 1, "per_nm2": 0.7, "energy_of_adding_eV": {"r²SCAN+rVV10": -0.96, "rev-vdW-DF2": -0.82, "optB88-vdW": -1.01, "HSE06-D3(BJ)": -1.09, "ωB97M-V": -1.03}, "bonds_to_the_face": {"C–O": {"for_each_molecule": 1.0, "mean_Å": 1.42}}, "hydrogen_bonds": {"the face's O–H to its O": {"for_each_molecule": 1.0, "mean_Å": 1.82}}, "heights_Å": [1.8], "spacing_Å": 12.0, "hidden_share": 0.27, "widest_opening_Å": 9.3, "charge_e": 0.64, "protons_on_the_face": {"O–H": 5}, "dipole_e_Å": -0.44, "levels_from_the_vacuum_eV": {"highest_filled": -6.81, "lowest_empty": -1.83}}, {"molecules": 2, "per_nm2": 1.4, "bonds_to_the_face": {"C–O": {"for_each_molecule": 1.0, "mean_Å": 1.45}}, "heights_Å": [2.3, 2.3], "spacing_Å": 3.6, "hidden_share": 0.54, "widest_opening_Å": 4.8, "charge_e": 0.62, "protons_on_the_face": {"O–H": 4}, "dipole_e_Å": -0.49, "levels_from_the_vacuum_eV": {"highest_filled": -6.65, "lowest_empty": -1.88}}, {"molecules": 3, "per_nm2": 2.1, "bonds_to_the_face": {"C–O": {"for_each_molecule": 1.0, "mean_Å": 1.45}}, "hydrogen_bonds": {"its O–H to the face's O": {"for_each_molecule": 0.7, "mean_Å": 2.14}}, "heights_Å": [1.9, 2.5, 4.1], "spacing_Å": 3.9, "hidden_share": 0.73, "widest_opening_Å": 4.3, "charge_e": 0.6, "protons_on_the_face": {"O–H": 3}, "dipole_e_Å": -0.6, "levels_from_the_vacuum_eV": {"highest_filled": -6.59, "lowest_empty": -2.01}}, {"molecules": 4, "per_nm2": 2.8, "bonds_to_the_face": {"C–O": {"for_each_molecule": 1.0, "mean_Å": 1.44}}, "hydrogen_bonds": {"its O–H to the face's O": {"for_each_molecule": 0.8, "mean_Å": 1.95}}, "heights_Å": [4.1, 4.2, 4.8, 5.4], "spacing_Å": 4.3, "hidden_share": 0.71, "widest_opening_Å": 3.8, "charge_e": 0.6, "protons_on_the_face": {"O–H": 2}, "dipole_e_Å": 0.1, "levels_from_the_vacuum_eV": {"highest_filled": -5.95, "lowest_empty": -1.27}}, {"molecules": 5, "per_nm2": 3.4, "is": "the full layer", "bonds_to_the_face": {"C–O": {"for_each_molecule": 1.0, "mean_Å": 1.44}}, "hydrogen_bonds": {"its O–H to the face's O": {"for_each_molecule": 0.4, "mean_Å": 1.98}}, "heights_Å": [4.3, 4.4, 4.9, 5.6, 5.8], "spacing_Å": 4.0, "hidden_share": 0.85, "widest_opening_Å": 2.9, "charge_e": 0.59, "protons_on_the_face": {"O–H": 1}, "dipole_e_Å": 0.46, "levels_from_the_vacuum_eV": {"highest_filled": -5.74, "lowest_empty": -1.31}}, {"molecules": 6, "per_nm2": 4.1, "is": "one more than the full layer", "bonds_to_the_face": {"C–O": {"for_each_molecule": 1.0, "mean_Å": 1.44}}, "hydrogen_bonds": {"its O–H to the face's O": {"for_each_molecule": 0.3, "mean_Å": 1.82}}, "heights_Å": [4.4, 4.9, 5.3, 5.3, 5.7, 5.9], "spacing_Å": 3.8, "hidden_share": 0.96, "widest_opening_Å": 1.1, "charge_e": 0.59, "dipole_e_Å": 0.26, "levels_from_the_vacuum_eV": {"highest_filled": -5.67, "lowest_empty": -1.06}}]}, "full_layer": {"criterion": "By our own criterion the layer is full once further molecules would each gain over 0.5 eV less than the first, on average. That is the least limit that we use.", "molecules": 5, "per_nm2": 3.4, "count_by_each_method_among_the_listed_coverages": {"r²SCAN+rVV10": 5, "rev-vdW-DF2": 5, "optB88-vdW": 5, "HSE06-D3(BJ)": 2, "ωB97M-V": 5}}, "values": [{"quantity": "the energy of adding the first molecule", "eV": {"r²SCAN+rVV10": -0.96, "rev-vdW-DF2": -0.82, "optB88-vdW": -1.01, "HSE06-D3(BJ)": -1.09, "ωB97M-V": -1.03}, "agreement": "The slab's 5 methods with dispersion agree on the sign, and span 0.27 eV, or 28% of r²SCAN+rVV10's value."}, {"quantity": "the mean energy of adding a molecule, up to the full layer", "eV": {"r²SCAN+rVV10": -0.63, "rev-vdW-DF2": -0.49, "optB88-vdW": -0.66, "HSE06-D3(BJ)": -0.68, "ωB97M-V": -0.72}, "agreement": "The slab's 5 methods with dispersion agree on the sign, and span 0.23 eV, or 37% of r²SCAN+rVV10's value."}], "structure": {"about": "The full layer as r²SCAN+rVV10 relaxed it, in Å, without the hydrogens on carbon. The vacuum lies along +z.", "cell_in_the_plane": [[12.05, 0.0], [-0.18, 12.04]], "molecules": ["H 12.14 2.54 15.15; O 12.69 3.21 14.70; C 13.13 4.13 15.65; C 13.61 3.45 16.90; C 12.97 3.58 18.13; C 13.43 2.88 19.24; C 14.52 2.03 19.12; C 15.17 1.89 17.89; C 14.72 2.60 16.79", "H 8.08 6.87 18.02; O 7.87 7.68 17.53; C 6.83 7.42 16.62; C 5.54 7.01 17.27; C 4.39 6.91 16.47; C 3.17 6.61 17.05; C 3.08 6.39 18.42; C 4.22 6.49 19.21; C 5.44 6.82 18.64", "H 8.44 9.33 17.26; O 8.70 10.20 16.90; C 7.59 10.98 16.62; C 6.56 11.00 17.72; C 5.39 10.25 17.73; C 4.51 10.33 18.80; C 4.79 11.15 19.88; C 5.96 11.91 19.88; C 6.84 11.83 18.81", "H 6.19 4.84 16.06; O 5.73 4.02 16.33; C 6.65 3.21 16.99; C 7.30 3.85 18.19; C 6.65 3.79 19.42; C 7.19 4.40 20.54; C 8.40 5.09 20.44; C 9.06 5.15 19.21; C 8.51 4.53 18.09", "H 10.76 -1.60 16.50; O 11.68 -1.30 16.32; C 11.78 0.04 16.66; C 11.26 0.33 18.05; C 10.40 1.39 18.33; C 10.00 1.63 19.64; C 10.44 0.82 20.67; C 11.29 -0.25 20.40; C 11.70 -0.49 19.09"], "atoms_of_the_face_that_they_are_bonded_to": "O 7.05 10.56 15.33; O 11.14 0.91 15.72; O 7.24 6.44 15.66; O 7.68 2.80 16.10; O 12.10 5.07 15.96"}, "notes_on_the_results": {"doubts": ["By r²SCAN+rVV10 this form wouldn't be taken up in 100 s at 100 Pa and then stay for a second, between 100 and 300 °C, so the layer may not form."]}, "run_times": ["search for a layer's packing with the learned potential PET-MAD and D3(BJ), 6 runs (116 to 191 atoms): 446 to 805 s each on 32 vCPUs (AMD EPYC).", "r²SCAN+rVV10 relaxation, with the learned potential PET-MAD choosing the steps, 3 runs (101 to 157 atoms): 21 to 340 s each on 16 vCPUs (AMD EPYC, Intel Xeon).", "r²SCAN+rVV10 single point, with a search for lower electronic states, 9 runs (101 to 185 atoms): 77 to 186 s each on 16 vCPUs (AMD EPYC, Intel Xeon).", "anneals by molecular dynamics, and relaxations with a learned potential, and not DFT, 6 runs (115 to 185 atoms): 129 to 169 s each on one shared H100.", "r²SCAN+rVV10 start of a relaxation, with the learned potential PET-MAD choosing the steps, 30 runs (115 to 185 atoms): 39 to 199 s each on 16 vCPUs (AMD EPYC, Intel Xeon).", "r²SCAN+rVV10 relaxation of a molecule in the DFT code, with the learned potential PET-MAD choosing the steps (14 atoms): 75 s on 8 vCPUs (Intel Xeon).", "r²SCAN+rVV10 single point of a molecule in the DFT code, with a search for lower electronic states (14 atoms): 97 s on 8 vCPUs (AMD EPYC).", "search for a layer's weakest molecule with the learned potential PET-MAD and D3(BJ) (176 atoms): 178 s on 16 vCPUs (AMD EPYC).", "rev-vdW-DF2 single point, with a search for lower electronic states, 8 runs (101 to 185 atoms): 34 to 92 s each on 16 vCPUs (AMD EPYC).", "optB88-vdW single point, with a search for lower electronic states, 8 runs (101 to 185 atoms): 49 to 75 s each on 16 vCPUs (AMD EPYC, Intel Xeon).", "HSE06-D3(BJ) single point, with a search for lower electronic states, 8 runs (101 to 185 atoms): 13 to 19 s each on one H200.", "ωB97M-V single point, with a search for lower electronic states, 8 runs (101 to 185 atoms): 26 to 31 s each on one H200.", "rev-vdW-DF2 single point of a molecule in the DFT code, with a search for lower electronic states (14 atoms): 40 s on 8 vCPUs (AMD EPYC).", "optB88-vdW single point of a molecule in the DFT code, with a search for lower electronic states (14 atoms): 38 s on 8 vCPUs (AMD EPYC).", "HSE06-D3(BJ) single point of a molecule in the DFT code, with a search for lower electronic states (14 atoms): 52 s on 8 vCPUs (AMD EPYC).", "ωB97M-V single point of a molecule in the DFT code, with a search for lower electronic states (14 atoms): 220 s on 8 vCPUs (AMD EPYC)."]}